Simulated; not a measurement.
{"formula": "CsSi", "space_group": "I4_1/acd", "property": "relaxed structure and formation energy", "method": {"name": "r²SCAN", "program": "dft", "known_error": "On alloys and other crystals with few anions or none in our tests, it missed measured formation enthalpies by 0.05 eV per atom and volumes by 1.5% on average. Its competing phases and elements may have used any of our builds. Put on one zero, their energies agreed within 0.13 meV per atom in nine of ten, but about one magnetic run in fifty ended in another state."}, "notes": ["A learned potential took the relaxation's first steps, and DFT finished it. No distortion of lower symmetry was looked for, except any that an order of spins or orbitals brings, so the crystal may be unstable against one.", "The hull is built from a list of measured and predicted phases of these elements, in the same method. Most of those were relaxed by a learned potential and then loosely by DFT, which in a few left the potential's cell as it was.", "A label such as Cs1 counts that element's sites, in the structure's order.", "The formation energy is relative to bcc Cs and diamond Si.", "A real form can lie above another if it is made at high pressure or temperature. DFT can also misrank two forms, as r²SCAN puts rutile above anatase, and hcp Co above bcc.", "The gap in r²SCAN is typically 20 to 30% too narrow, by our tests."], "values": {"formation_energy_eV_per_atom": -0.154, "energy_above_hull_meV_per_atom": 13, "cohesive_energy_eV_per_atom": 2.83, "band_gap_eV": 1.42, "gap_is_direct": false, "least_direct_gap_eV": 1.47, "density_g_per_cm3": 3.54, "volume_Å3_per_atom": 37.81, "magnetic_order": "none", "dimensions_of_bonding": 3, "is_polar": false, "nearest_neighbours_Å": {"Si–Si": 2.41, "Cs–Si": 3.74}, "neighbours": {"Cs1": "8 Si at 3.74 to 4.06 Å and 8 Cs (4 at 3.87 to 4.06 and 4 at 4.83 to 4.97 Å)", "Cs2": "6 Si (2 at 3.80, 2 at 3.88 and 2 at 3.97 Å) and 7 Cs (5 at 3.87 to 4.06 and 2 at 4.83 Å)", "Si": "3 Si (2 at 2.41 and 1 at 2.42 Å) and 7 Cs at 3.74 to 4.06 Å"}, "lowest_mixture_of_other_formulas": [{"formula": "Cs", "share_of_atoms": 0.5}, {"formula": "Si", "share_of_atoms": 0.5}], "energy_above_that_mixture_meV_per_atom": -154}, "measured": ["Measured on CsSi (P-43n): volume 38.53 Å³/atom (293 K, diffraction)."], "structure": {"origin_choice": 2, "cell": {"a": 11.415, "c": 18.572}, "sites": [["Cs", "16e", 0.141, 0, 0.25], ["Cs", "16f", 0.1203, 0.3703, 0.125], ["Si", "32g", 0.0564, 0.1601, 0.4207]], "relaxed_in": "r²SCAN", "before_relaxation": {"source": "a calculated one from the Materials Project", "space_group": "I4_1/acd", "origin_choice": 2, "cell": {"a": 11.42, "c": 18.601}, "sites": [["Cs", "16e", 0.141, 0, 0.25], ["Cs", "16f", 0.1204, 0.3704, 0.125], ["Si", "32g", 0.0563, 0.1604, 0.4208]]}}, "notes_on_the_results": {"notes": ["The crystal lies 13 meV per atom above another structure of this formula, a measured one (COD 8102923) in space group P-43n. That structure has a formation energy of −0.167 eV per atom and 39.5 Å³ per atom, and is listed with 64 atoms in its primitive cell. On its own mesh of k-points, that structure's gap is 1.9 eV in r²SCAN.", "The relaxed crystal is itself among the listed phases, one from the Materials Project, and the Materials Project or the COD lists a sample in its space group.", "No moments survive from a start with parallel spins.", "The band gap is indirect, from Γ to the zone-boundary point k = (0, 0, 1). The least direct gap lies at Γ. Here k is in the reciprocal axes of the conventional cell."]}, "run_times": {"relaxation_and_ground_state": ["The learned potential PET-MAD, first guess at the structure, which DFT may not use (32 atoms): 17 s on 4 vCPUs (AMD EPYC).", "r²SCAN single point (32 atoms, 2×2×2 k-mesh, spin-polarised): 27 s on 4 vCPUs (AMD EPYC).", "r²SCAN relaxation, 2 runs (32 atoms): 13 s (2×2×2 k-mesh, 5 steps) and 13 s (32 k-points, 2 steps) on 16 vCPUs (AMD EPYC).", "r²SCAN single point with band energies, 2 runs (32 atoms, 2×2×2 k-mesh): 20 s (bands at 21 k-points) and 24 s (bands at 32 k-points) on 16 vCPUs (AMD EPYC).", "Together these used 22 vCPU-minutes."]}}